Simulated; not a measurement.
{"material": "amorphous SiO₂/largely crystalline HfO₂ with an oxide layer of Dy, at 3.6×10¹⁴ cations/cm²", "family": "thinner and thicker dipole layers between amorphous silica and largely crystalline hafnia", "design": {"dopant": "Dy", "codopant": null, "share": 50, "cations": 4}, "added_cations_1e14_per_cm2": {"Dy": 3.63}, "method": "Learned potentials made this structure. NEP89 quenched the two films, and PET-MAD relaxed them, and then, with every mass set to 25 u, melted the middle of the stack at 5000 K, held it at 3200 K for 4.5 ps, cooled it to 1400 K in 9 ps and then to 100 K, and relaxed it. r²SCAN in our DFT code at 500 eV (PAW, Γ point, dipole correction) then relaxed it for up to 12 steps, towards 0.12 eV/Å. Atoms tagged 0 stayed where the potentials put them, and those tagged 2 moved as one body. The undoped stacks' and crystalline oxides' values were calculated beforehand in our DFT code, with the same PAW files. A threshold shift is the vacuum step of a blank, which is the same stack with a layer of HfO₂, less this stack's. The learned potential is poor for open 4f shells, so it melted Y in place of Dy, and only the DFT relaxation tells the two apart. There Dy is trivalent, with its 4f electrons held in the core, so their levels are left out of the gap. The blank's layer has as many cations as this one. What HSE06 adds to the blank is taken from a blank with eight. No cell was tested for whether bonds still join the silica to the hafnia.", "check_against_measurements": "At this dose the method failed its check. With La, Al and Y, mean shifts from the blank were 0.165 V off, where predicting no shift gives 0.166, though the three came out in the measured order. From the stack with no layer, which wasn't the check's zero, they were 0.05 V off. The measured values were interpolated or scaled from other doses, and the other elements and quantities are unchecked at this one. Measured with Dy alone, in other stacks: about −0.25 V from a 1 nm cap, of which an unknown share reached the interface (Van Elshocht et al., Journal of Vacuum Science and Technology B 27, 209, 2009).", "limits": "There is no silicon channel, gate metal or fixed charge, and the layer was put at the interface by hand. The potentials have no explicit long-range electrostatics. PET-MAD's energies favour large dipoles more than r²SCAN's do, so it probably exaggerates differences between layers. The slab's free faces can set its gap. The melt's height is fixed by an assumed volume for each oxide, which the added thickness mostly repeats.", "note": "This is one small glass. Its step scatters from glass to glass by 0.6 to 1.2 V, depending on the layer, so only the mean of many is a prediction. A state's shares are as our DFT code divides it among the atoms, and another division would give other shares.", "caution": "Some of these results are doubtful; see the notes after them.", "zero_of_the_shifts": "The blank only adds HfO₂ to HfO₂, which should shift nothing, yet its vacuum step lies 0.21 ± 0.05 V from that of the stack with no layer, for an unknown cause. So the zero of these shifts is unsure by about that much, and those from the blank were mostly more negative than the measured ones. This layer's mean shift is negative from the blank and positive from the stack with no layer, so the calculation doesn't show which way it moves a threshold.", "threshold_shift_of_all_cells_V": {"mean": -0.096, "standard_error": 0.072, "cells": 127, "mean_from_the_stack_with_no_layer": 0.116}, "r2SCAN": {"vacuum_step_hafnia_less_silica_eV": -1.606, "slab_gap_eV": 4.043, "highest_filled_state_shares": {"O": 0.95, "Si": 0.04, "Hf": 0.0, "Dy": 0.01}, "lowest_empty_state_shares": {"O": 0.46, "Si": 0.01, "Hf": 0.17, "Dy": 0.36}, "threshold_shift_V": 0.798, "largest_force_left_eV_per_angstrom": 0.089, "dopants": {"Dy": {"effective_coordination_number": 4.35, "oxygen_bond_angstrom": 2.211, "share_of_its_oxygens_on_Si": 0.57, "share_of_its_oxygens_on_Hf": 0.57}}, "Si_O_Si_bridges": 43, "oxygens_on_one_Si": 10, "O_O_bonds": 0}, "HSE06_on_that_structure": {"vacuum_step_hafnia_less_silica_eV": -1.703, "slab_gap_eV": 5.069}, "structure_from_the_learned_potentials": {"cell_angstrom": [10.5, 10.5, 28.0], "elements": "O Si Si O O Si Si O O Si O O Si O O O O O Si O O O O O O O O O Si O O Si O O O Si Si O O O Si O O O Si O O Si O O Si Si Si O Si O O O O Si O O Si Si Si O Si Si O O O O Hf Hf O Hf Hf O O O Hf Hf O O O O O O O O O O Hf O O O Hf Hf Hf O O O O O O Hf O Hf O O O O O O O O O Hf Hf Hf O O O Hf O O O Hf O O Hf Hf Hf O O Hf O O Hf O O Hf O Hf O O Dy O O O Dy O Dy Dy", "tags": "1000101111101001001100001010101011101111000010000101110001101010001001101211121122121222121222211212211122211212112222212111111212112122221111221111111111", "positions_angstrom": [[10.187, 0.047, 10.009], [2.773, 7.508, 6.112], [5.548, 6.995, 6.917], [3.584, 1.217, 7.858], [2.456, 1.973, 10.054], [3.217, 6.475, 8.623], [0.006, 5.074, 10.61], [4.572, 9.48, 17.075], [3.624, 10.068, 10.086], [4.408, 9.719, 15.413], [8.246, 2.609, 9.087], [2.497, 7.604, 7.712], [5.349, 7.828, 13.316], [8.548, 8.969, 5.955], [0.393, 4.509, 6.691], [2.235, 8.601, 11.955], [6.854, 7.806, 7.429], [10.115, 5.268, 9.054], [3.64, 1.066, 9.454], [5.043, 6.228, 13.276], [9.142, 8.653, 8.525], [6.147, 5.694, 6.155], [2.276, 0.732, 5.725], [8.913, 0.657, 7.492], [1.265, 4.1, 10.724], [10.33, 0.14, 5.347], [8.8, 9.926, 12.252], [8.212, 4.478, 7.398], [8.872, 0.322, 10.962], [4.796, 1.503, 5.575], [9.106, 4.416, 11.162], [2.027, 4.667, 6.645], [2.88, 6.736, 10.182], [4.848, 8.421, 11.871], [5.05, 1.849, 9.913], [0.05, 9.358, 8.945], [5.353, 3.465, 9.576], [6.788, 8.342, 13.734], [3.898, 0.236, 12.628], [6.222, 5.424, 15.426], [6.69, 4.342, 6.856], [7.545, 0.778, 5.231], [4.416, 7.71, 5.96], [2.776, 3.269, 6.235], [3.656, 9.498, 11.654], [5.593, 3.934, 7.998], [2.401, 5.958, 5.677], [9.656, 5.201, 7.507], [9.346, 6.672, 6.896], [8.767, 1.902, 11.452], [8.824, 0.057, 5.96], [2.701, 3.388, 10.854], [1.63, 7.504, 10.884], [0.904, 8.287, 9.718], [1.202, 10.078, 6.052], [2.55, 5.073, 8.133], [4.798, 6.534, 8.277], [0.5, 6.429, 11.418], [3.99, 4.164, 10.081], [6.364, 1.635, 5.988], [6.592, 3.64, 10.699], [6.475, 1.238, 7.57], [8.201, 3.166, 10.624], [3.366, 1.736, 6.342], [7.773, 1.135, 8.554], [0.888, 9.844, 7.643], [4.826, 5.211, 14.532], [8.456, 7.984, 7.22], [6.737, 3.186, 5.743], [3.218, 3.153, 12.321], [7.615, 0.205, 9.862], [1.851, 8.677, 5.459], [4.516, 3.034, 18.716], [4.557, 2.171, 22.343], [4.477, 1.56, 17.227], [8.044, 3.152, 18.619], [1.011, 8.359, 18.644], [2.806, 1.022, 22.767], [8.19, 4.41, 16.991], [1.033, 9.758, 17.189], [2.804, 10.088, 21.24], [6.309, 10.087, 21.238], [0.638, 7.284, 16.631], [4.557, 3.424, 20.761], [9.772, 9.804, 19.016], [6.309, 8.714, 22.708], [9.807, 8.713, 22.719], [8.068, 8.676, 20.756], [4.282, 8.411, 14.488], [2.804, 6.275, 22.768], [6.239, 9.792, 19.088], [4.557, 0.699, 20.952], [9.804, 4.833, 21.244], [8.056, 5.952, 20.948], [6.308, 1.022, 22.766], [7.963, 9.76, 17.146], [8.044, 8.392, 18.647], [4.556, 7.421, 22.34], [2.995, 5.582, 17.208], [1.048, 8.675, 20.756], [8.059, 3.426, 20.759], [6.355, 2.002, 18.85], [5.128, 3.637, 14.189], [1.03, 1.748, 17.059], [1.056, 0.702, 20.951], [2.803, 4.834, 21.246], [4.555, 5.949, 20.953], [1.008, 3.195, 18.598], [7.858, 1.769, 16.765], [6.308, 3.463, 22.714], [2.81, 9.763, 19.078], [8.059, 0.702, 20.948], [2.705, 2.028, 18.962], [8.086, 6.955, 17.141], [1.055, 3.424, 20.764], [2.802, 8.714, 22.708], [6.306, 6.274, 22.767], [8.059, 2.169, 22.342], [6.306, 4.835, 21.243], [6.362, 5.809, 17.444], [4.558, 8.674, 20.756], [4.645, 4.323, 17.246], [2.656, 7.21, 18.588], [6.265, 0.492, 17.425], [4.642, 6.857, 17.206], [9.706, 2.018, 18.708], [9.847, 7.219, 18.948], [8.058, 7.421, 22.339], [1.043, 4.655, 17.15], [9.802, 3.461, 22.718], [9.737, 0.495, 17.255], [2.677, 0.607, 17.494], [1.053, 7.422, 22.34], [2.823, 4.514, 19.063], [9.803, 6.27, 22.768], [9.807, 10.083, 21.242], [9.806, 1.018, 22.769], [1.054, 5.95, 20.952], [4.518, 8.252, 18.688], [9.788, 4.551, 19.086], [9.853, 10.269, 15.261], [9.813, 5.855, 17.45], [2.806, 3.464, 22.719], [1.056, 2.168, 22.346], [7.074, 1.794, 13.673], [2.888, 10.342, 15.45], [7.812, 10.196, 14.134], [3.39, 5.484, 15.233], [6.425, 4.559, 19.095], [5.756, 0.113, 15.289], [7.084, 3.27, 15.155], [6.331, 7.288, 18.959], [1.048, 9.002, 15.168], [5.027, 2.065, 12.652]]}, "structure_after_r2SCAN": {"cell_angstrom": [10.5, 10.5, 28.0], "elements": "O Si Si O O Si Si O O Si O O Si O O O O O Si O O O O O O O O O Si O O Si O O O Si Si O O O Si O O O Si O O Si O O Si Si Si O Si O O O O Si O O Si Si Si O Si Si O O O O Hf Hf O Hf Hf O O O Hf Hf O O O O O O O O O O Hf O O O Hf Hf Hf O O O O O O Hf O Hf O O O O O O O O O Hf Hf Hf O O O Hf O O O Hf O O Hf Hf Hf O O Hf O O Hf O O Hf O Hf O O Dy O O O Dy O Dy Dy", "tags": "1000101111101001001100001010101011101111000010000101110001101010001001101211121122121222121222211212211122211212112222212111111212112122221111221111111111", "positions_angstrom": [[10.181, 0.039, 10.013], [2.773, 7.508, 6.112], [5.548, 6.995, 6.917], [3.584, 1.217, 7.858], [2.453, 1.927, 10.061], [3.217, 6.475, 8.623], [0.011, 5.044, 10.598], [4.423, 9.288, 16.954], [3.642, 10.033, 10.073], [4.278, 9.551, 15.29], [8.268, 2.597, 9.081], [2.497, 7.604, 7.712], [5.294, 7.648, 13.236], [8.548, 8.969, 5.955], [0.393, 4.509, 6.691], [2.22, 8.565, 11.934], [6.854, 7.806, 7.429], [10.115, 5.268, 9.054], [3.642, 1.037, 9.448], [4.975, 6.046, 13.18], [9.142, 8.653, 8.525], [6.147, 5.694, 6.155], [2.276, 0.732, 5.725], [8.913, 0.657, 7.492], [1.274, 4.078, 10.717], [10.33, 0.14, 5.347], [8.723, 9.849, 12.201], [8.212, 4.478, 7.398], [8.852, 0.292, 10.951], [4.796, 1.503, 5.575], [9.12, 4.379, 11.149], [2.027, 4.667, 6.645], [2.869, 6.713, 10.178], [4.814, 8.283, 11.799], [5.048, 1.826, 9.917], [0.05, 9.358, 8.945], [5.35, 3.45, 9.571], [6.733, 8.15, 13.67], [3.931, 0.102, 12.638], [6.121, 5.268, 15.353], [6.69, 4.342, 6.856], [7.545, 0.778, 5.231], [4.416, 7.71, 5.96], [2.776, 3.269, 6.235], [3.66, 9.408, 11.622], [5.593, 3.934, 7.998], [2.401, 5.958, 5.677], [9.656, 5.201, 7.507], [9.346, 6.672, 6.896], [8.751, 1.87, 11.449], [8.824, 0.057, 5.96], [2.7, 3.347, 10.852], [1.613, 7.477, 10.866], [0.901, 8.275, 9.707], [1.202, 10.078, 6.052], [2.55, 5.073, 8.133], [4.798, 6.534, 8.277], [0.486, 6.406, 11.398], [3.976, 4.127, 10.066], [6.364, 1.635, 5.988], [6.599, 3.621, 10.675], [6.475, 1.238, 7.57], [8.204, 3.141, 10.616], [3.366, 1.736, 6.342], [7.773, 1.135, 8.554], [0.888, 9.844, 7.643], [4.742, 5.034, 14.444], [8.456, 7.984, 7.22], [6.737, 3.186, 5.743], [3.228, 3.099, 12.307], [7.596, 0.198, 9.849], [1.851, 8.677, 5.459], [4.383, 2.821, 18.614], [4.409, 1.921, 22.245], [4.332, 1.363, 17.132], [7.909, 2.94, 18.525], [0.871, 8.142, 18.544], [2.658, 0.773, 22.669], [8.075, 4.223, 16.911], [0.901, 9.566, 17.102], [2.656, 9.838, 21.142], [6.162, 9.837, 21.14], [0.484, 7.106, 16.53], [4.409, 3.174, 20.663], [9.633, 9.582, 18.92], [6.161, 8.464, 22.61], [9.659, 8.463, 22.621], [7.92, 8.426, 20.659], [4.21, 8.223, 14.39], [2.657, 6.025, 22.67], [6.076, 9.573, 18.978], [4.409, 0.449, 20.854], [9.656, 4.583, 21.146], [7.908, 5.702, 20.85], [6.16, 0.772, 22.668], [7.824, 9.572, 17.056], [7.899, 8.188, 18.547], [4.408, 7.172, 22.242], [2.871, 5.374, 17.106], [0.901, 8.426, 20.659], [7.911, 3.176, 20.662], [6.22, 1.78, 18.754], [5.08, 3.454, 14.149], [0.895, 1.553, 16.969], [0.908, 0.453, 20.853], [2.656, 4.585, 21.148], [4.408, 5.699, 20.856], [0.875, 2.987, 18.498], [7.721, 1.59, 16.678], [6.16, 3.214, 22.616], [2.674, 9.541, 18.978], [7.911, 0.452, 20.85], [2.565, 1.807, 18.871], [7.95, 6.764, 17.062], [0.908, 3.174, 20.666], [2.655, 8.465, 22.61], [6.159, 6.024, 22.669], [7.911, 1.919, 22.244], [6.159, 4.586, 21.145], [6.226, 5.615, 17.371], [4.41, 8.424, 20.659], [4.523, 4.123, 17.151], [2.51, 6.994, 18.476], [6.125, 0.295, 17.321], [4.505, 6.66, 17.118], [9.57, 1.804, 18.622], [9.714, 7.004, 18.864], [7.91, 7.172, 22.241], [0.913, 4.469, 17.067], [9.654, 3.212, 22.62], [9.605, 0.295, 17.181], [2.542, 0.406, 17.402], [0.905, 7.173, 22.243], [2.692, 4.288, 18.958], [9.656, 6.02, 22.671], [9.659, 9.834, 21.144], [9.659, 0.768, 22.671], [0.906, 5.7, 20.855], [4.377, 8.057, 18.58], [9.647, 4.333, 18.994], [9.716, 10.085, 15.192], [9.677, 5.655, 17.366], [2.659, 3.214, 22.621], [0.908, 1.919, 22.248], [7.026, 1.63, 13.597], [2.745, 10.14, 15.338], [7.71, 10.038, 14.078], [3.298, 5.297, 15.131], [6.284, 4.331, 19.0], [5.626, -0.048, 15.192], [7.027, 3.112, 15.089], [6.189, 7.08, 18.869], [0.897, 8.816, 15.09], [5.019, 1.941, 12.577]]}, "notes_on_the_results": {"known_limit": "Where our DFT code holds a lanthanide's 4f shell in the core, it uses pslibrary's PAW files with an added f projector. That projector was set by agreement with VASP, so a repeat in VASP isn't wholly independent. "}, "run_times": ["melt and quench of 2 cells with the learned potential PET-MAD, 64 runs (154 atoms): 2,453 to 8,651 s each on 4 vCPUs (AMD EPYC, Intel Xeon).", "r²SCAN relaxation in our DFT code, 128 runs (154 atoms): 119 to 1,497 s each on 16 vCPUs (AMD EPYC, Intel Xeon).", "HSE06 single point in our DFT code, 4 runs (154 atoms): 420 to 805 s each on 16 vCPUs (AMD EPYC, Intel Xeon)."]}